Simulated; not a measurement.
{"formula": "LiTaF6", "space_group": "R-3", "property": "point defect", "of": {"defect": "F vacancy"}, "method": {"name": "DD-RSH-CAM supercell at one k-point, with the atoms held where r²SCAN left them after a search in PBEsol, and corrected for its size", "program": "VASP 6.6.1, with our DFT code for the band gap and the permittivities, and pydefect 0.10.1 for the correction", "known_error": "Seven anion vacancies' levels were 0.2 eV from measured ones on average."}, "notes": ["Charges from +1 to −1 were calculated, in a supercell of 64 atoms whose images lie 10.4 Å apart. There, at one mean-value k-point, away from Γ, VASP relaxed seven defect structures with PBEsol, and then, with r²SCAN, the best at each charge that the defect held. A relaxation stops, often at its first step in the second functional, once it is predicted to gain under 4 meV more in the first or 8 meV in the second, and that gain is counted. One that runs out of steps may have up to 50 meV left. The size correction (after Kumagai and Oba) uses a static permittivity of 6.0 to 6.3 by axis.", "The remaining notes are on the crystal's structure and ground state.", "The gap of a halide in r²SCAN is typically 25 to 35% too narrow, by our tests.", "With spin–orbit coupling a gap in r²SCAN is usually too narrow, so it needn't be nearer the real one than the gap without."], "caution": "Some of these results are doubtful; see the notes after them.", "values": {"host_band_gap_eV": 13.02, "stable_charges": [1, 0, -1], "transition_levels": [{"charges": "+1/0", "above_valence_band_eV": 9.43, "below_conduction_band_eV": 3.59}, {"charges": "0/-1", "above_valence_band_eV": 12.64, "below_conduction_band_eV": 0.39}]}, "structure": {"cell": {"a": 5.205, "c": 13.618}, "sites": [["Li", "3a", 0, 0, 0], ["Ta", "3b", 0, 0, 0.5], ["F", "18f", 0.0088, 0.4023, 0.2475]], "relaxed_in": "r²SCAN", "starting_structure": "a calculated one from the Materials Project"}, "ground_state": {"method": "r²SCAN", "program": "our DFT code", "energy_above_hull_meV_per_atom": 0, "magnetic_order": "none"}, "notes_on_the_results": {"notes": ["VASP then ran DD-RSH-CAM on three of the defect's structures and on the perfect cell, with the atoms held. Those are the states that were stable in r²SCAN or might become so, and the hybrid hasn't tested any other charge. The valence-band top is the perfect cell's highest level, moved by r²SCAN's step from its k-point to the true top, and the gap of 13.0 eV is DD-RSH-CAM's by our DFT code. These values leave out spin–orbit coupling, which narrows the ground state's gap by 0.15 eV. DD-RSH-CAM's share of exact exchange falls from 100% at short range to 47% at long range, which is the inverse of the crystal's electronic permittivity, and is half way between at 0.3 Å. Where a band edge is made of d levels whose shell isn't full, DD-RSH-CAM's gap can be far too wide: by 1 to 3 eV in the monoxides from MnO to NiO (Liu et al., 2020, J. Phys.: Condens. Matter 32, 015502). In our tests it is 0.7 eV too wide in TiO₂, whose shell is empty, and in LiCoO₂, whose cobalt has no moment, it is 6.5 eV where HSE06 gives 4.2.", "As the Fermi level rises through the gap, the defect's charge goes from +1 to 0, then −1. (+1/0) lies 9.43 eV above the valence-band top and 3.59 eV below the conduction-band bottom. (0/−1) lies 12.64 eV above the valence-band top and 0.39 eV below the conduction-band bottom.", "Counting from the valence-band top, the study from r²SCAN's energies, in HSE06's gap of 8.6 eV, has (+1/0) at 6.74 eV. That puts (+1/0) 1.87 eV below HSE06's conduction-band bottom.", "At a charge of +1, its nearest Ta (at first 1.91 Å away) moves about 0.4 Å outwards, and its nearest Li (at first 2.01 Å away) moves about 0.25 Å outwards. At a charge of 0, with one unpaired electron and 90% of the atoms' spin on one Ta, its nearest Ta (at first 1.91 Å away) moves about 0.35 Å outwards, and its nearest Li (at first 2.01 Å away) moves about 0.2 Å outwards. At a charge of −1, its nearest Ta (at first 1.91 Å away) moves about 0.3 Å outwards, and its nearest Li (at first 2.01 Å away) moves about 0.1 Å outwards.", "At a charge of −1, DD-RSH-CAM leaves a force of 1.3 eV/Å, net of any in the perfect cell, on an atom, so that state might gain up to some tenths of an eV by relaxing.", "In the study in r²SCAN, the last electron at a charge of −1 is bound hardly more deeply, if at all, than one that traps itself in the perfect crystal, which gains 1.37 eV with its self-interaction avoided. So it may belong or pass to the host, and that charge may not be stable."]}, "run_times": {"this_property": ["Our DFT code, r²SCAN DFPT permittivity and Born charges with their ground state (8 atoms, 98 k-points, further k-points of its own for the field's response): 7 s on 16 vCPUs (AMD EPYC).", "Our DFT code, RPA@r²SCAN dielectric matrix at one q-point with its ground state (8 atoms, 4 k-points, 956 empty bands, 150 eV screening cutoff): 4 s on 16 vCPUs (AMD EPYC).", "Our DFT code, DD-RSH-CAM single point (8 atoms, 4×4×4 k-mesh): 18 s on 16 vCPUs (AMD EPYC).", "Our DFT code, DD-RSH-CAM's screened stand-in single point with band energies (8 atoms, 4×4×4 k-mesh, bands at 1 k-point): 22 s on 16 vCPUs (AMD EPYC).", "Our DFT code, r²SCAN single point (8 atoms, 98 k-points): 5 s on 4 vCPUs (AMD EPYC).", "Our DFT code, HSE06 single point with band energies (8 atoms, 4×4×4 k-mesh, bands at 1 k-point): 12 s on 16 vCPUs (AMD EPYC).", "Our DFT code, r²SCAN single point with band energies (8 atoms, 6×6×6 k-mesh, bands at 4 k-points): 6 s on 4 vCPUs (AMD EPYC).", "Our DFT code, r²SCAN DFPT Γ-point phonons, permittivity and Born charges with their ground state (8 atoms, 98 k-points, further k-points of its own for the field's response): 13 s on 16 vCPUs (AMD EPYC).", "pydefect, finite-size charge corrections, 8 runs: 2 to 3 s each on 4 vCPUs, summing to 18 s.", "Its runs, timed or not, include those on the perfect crystal, and the semilocal search for the defect's structures."]}}